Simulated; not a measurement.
{"formula": "Zr5GeSb3", "space_group": "P6_3/mcm", "property": "surface energy and work function", "of": {"face": "(0 0 0 1)", "terminations": ["Zr2Ge, with Zr3Sb3 at 1.47 Å beneath it as cut", "Zr3Sb3, with Zr2Ge at 1.47 Å beneath it as cut"]}, "method": {"name": "r²SCAN on a slab", "program": "dft", "known_error": "In our r²SCAN tests, work functions were 0.2 eV too low on average and up to 0.7 (37 faces of 16 crystals), and five elements' mean surface energies within 21% of measurement; compounds' are untested."}, "notes": ["The surface stress is rough: in our test on one face of a metal, it went from 0.8 to 1.9 N/m with the mesh and the thickness.", "The cut breaks 21.5 Zr–Zr (2.93 to 3.72 Å), 18.4 Zr–Sb (3.04 to 3.14 Å) and 4.6 Zr–Ge (2.72 Å) bonds per nm², for the two new faces together.", "The slab's two sides differ, so its energy and stress are their means, and any pair of numbers is in the order of the terminations.", "The slab is bare and stoichiometric. A learned potential (PET-OMat) chose its cut and starting positions, from which r²SCAN relaxed it, with its middle held. A reconstruction may have been missed, and no other thickness was tried.", "The values leave out spin–orbit coupling."], "values": {"mean_surface_energy_J_per_m2": 1.45, "work_function_eV": [3.13, 3.76], "mean_tensile_surface_stress_averaged_over_directions_N_per_m": 1.6, "outer_atoms_move_out_from_slab_middle_A": [{"Zr": -0.13, "Ge": -0.07}, {"Zr": -0.25, "Sb": 0.12}]}, "structure": {"cell": {"a": 8.666, "c": 5.867}, "sites": [["Zr", "4d", "1/3", "2/3", 0], ["Zr", "6g", 0.2643, 0, 0.25], ["Ge", "2b", 0, 0, 0], ["Sb", "6g", 0.6057, 0, 0.25]], "relaxed_in": "r²SCAN", "starting_structure": "a calculated one from the Materials Project", "slab": {"atoms": 36, "thickness_A": 11.7, "surface_cell": {"a": 8.67, "b": 8.67, "gamma": 120.0}}}, "ground_state": {"method": "r²SCAN", "program": "dft", "energy_above_hull_meV_per_atom": 0, "magnetic_order": "none"}, "notes_on_the_results": {"notes": ["Another cut of this face gives 1.38 J/m²."]}, "run_times": {"this_property": ["The learned potential PET-OMat, first guess at the structure, which DFT may not use (18 atoms): 9 s on 4 vCPUs (AMD EPYC).", "The learned potential PET-OMat, screening and relaxations of candidate slabs, 3 runs (at most 112 atoms): from 57 s (1 face) to 3.7 min (11 faces) on 16 vCPUs (AMD EPYC), summing to 6.5 min.", "r²SCAN relaxation in a fixed cell, 4 runs (cell with vacuum): from 41 s (36 atoms, 35 k-points, 4 steps) to 6.4 min (108 atoms, 12 k-points, 7 steps) on 16 vCPUs (AMD EPYC), summing to 11 min.", "r²SCAN single point, 8 runs: from 20 s (18 atoms, 588 k-points) to 5.3 min (108 atoms, 24 k-points, cell with vacuum) on 16 vCPUs (AMD EPYC), summing to 14 min.", "Together these used 8.3 vCPU-hours.", "These runs were for 4 cuts of its faces together."]}}